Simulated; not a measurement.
{"formula": "RbAg2VBr8", "space_group": "P-1", "property": "effective masses", "method": {"name": "r²SCAN+rVV10 without spin–orbit coupling or phonons, as the bare bands' conductivity masses, averaged over each edge's carriers at 300 K", "program": "The DFT code and BoltzTraP2 26.3.1", "known_error": "Our tests don't cover masses that fail their checks, or that are from a gap under 0.1 eV."}, "notes": ["Carrier masses, by BoltzTraP2 on the DFT code's bands in r²SCAN+rVV10 without spin–orbit coupling, whose gap is 0.08 eV. They are averaged over the carriers in all of a band edge's valleys at 300 K, with one relaxation time. The figures in these notes are only a guide, and aren't given as values.", "The remaining notes are on the crystal's structure and ground state.", "Without a U, the gap in r²SCAN+rVV10 of a compound with moments on an open d shell can be several times too narrow.", "r²SCAN+rVV10 can choose the wrong magnetic order, or give one to a crystal that really has none."], "caution": "Some of these results are doubtful; see the notes after them.", "structure": {"cell": {"a": 6.726, "b": 6.382, "c": 8.22, "alpha": 76.37, "beta": 84.7, "gamma": 87.18}, "sites": [["Rb", "1a", 0, 0, 0], ["Ag", "2i", 0.4546, 0.5173, 0.7585], ["V", "1g", 0, 0.5, 0.5], ["Br", "2i", 0.0239, 0.5641, 0.7864], ["Br", "2i", 0.1762, 0.8256, 0.3819], ["Br", "2i", 0.3273, 0.2819, 0.5305], ["Br", "2i", 0.4984, 0.2169, 0.0431]], "relaxed_in": "r²SCAN+rVV10", "starting_structure": "a calculated one from the Alexandria database"}, "values": {"electron_mass_mₑ": null, "hole_mass_mₑ": null}, "ground_state": {"method": "r²SCAN+rVV10", "program": "dft", "energy_above_hull_meV_per_atom": 43, "magnetic_order": "antiferromagnetic"}, "notes_on_the_results": {"notes": ["Electrons: 0.26 mₑ at 7° from b, 4.50 at 18° from [10−1] and 12.3 at 25° from [101], with a harmonic mean of 0.73. Their density-of-states mass, with all bands and valleys, is 2.42 mₑ. At the edge's own wavevector, the next band of its spin lies 0.24 eV higher. Among the states within 0.1 eV of the edge, that vertical distance falls to about 0.09 eV.", "Holes: 0.54 mₑ at 4° from b, 2.11 at 6° from the normal to the ab plane and 13.4 normal to the bc plane, with a harmonic mean of 1.25. Their density-of-states mass, with all bands and valleys, is 3.68 mₑ. At the edge's own wavevector, the next band of its spin lies 0.38 eV lower. Among the states within 0.1 eV of the edge, that vertical distance falls to about 0.12 eV.", "The magnetic cell is twice as large as the crystal's primitive cell. That folds the bands, so the next band can be the same one, brought from another wavevector.", "With a gap under 0.1 eV the masses are unsure, since a slight error in the levels could close it, or change a light mass greatly.", "The remaining notes are on the crystal's structure and ground state.", "The crystal's relaxation moved far from the starting structure."]}, "run_times": {"this_property": ["r²SCAN+rVV10 single point with band energies, 9 runs (24 atoms, 144 k-points, spin-polarised): from 2.1 min (bands at 1 k-point) to 5.6 min (bands at 267 k-points) on 16 vCPUs, summing to 31 min.", "BoltzTraP2, band interpolation and Boltzmann transport (24 atoms, 14 bands, 835 irreducible k-points): 31 s on 4 vCPUs (AMD EPYC).", "Together these used 8.4 vCPU-hours."]}}